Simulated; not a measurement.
{"formula": "C6H8CdI2N4", "space_group": "C2/c", "property": "effective masses", "method": {"name": "r²SCAN+rVV10 without spin–orbit coupling or phonons, as the bare bands' conductivity masses, averaged over each edge's carriers at 300 K", "program": "The DFT code and BoltzTraP2 26.3.1", "known_error": "In our tests against HSE06 with spin–orbit coupling, r²SCAN's mean masses were 8% off for the electrons of 12 semiconductors and 13% off for the holes of nine, which were mostly too light."}, "notes": ["A carrier's mass is the harmonic mean over directions.", "The distance to the next band is the least at one k-point, among the states within 0.1 eV of the edge.", "Spin–orbit coupling on its heavy atoms can change the masses markedly.", "Values are capped at 50 mₑ. A heavier mass is only rough, and the interpolation's noise can make it far too light.", "Coordinates of k are in the reciprocal axes of the conventional cell.", "The remaining notes are on the crystal's structure and ground state.", "The gap in r²SCAN+rVV10 is typically 20 to 30% too narrow, by our tests."], "values": {"electron_mass_mₑ": 2.1, "electron_masses_by_direction_mₑ": {"along b": 0.76, "at 24° from c": 15, "at 12° from [101]": "over 50"}, "electron_density_of_states_mass_mₑ": 4.5, "effective_density_of_conduction_states_at_300_K_per_cm3": 2.4e+20, "conduction_bottom_at": "near k = (0, 0.5, 0)", "distance_to_the_next_conduction_band_eV": 0.0, "hole_mass_mₑ": 0.94, "hole_masses_by_direction_mₑ": {"along b": 0.32, "along c": 9.1, "normal to the bc plane": "over 50"}, "hole_density_of_states_mass_mₑ": 3.5, "effective_density_of_valence_states_at_300_K_per_cm3": 1.6e+20, "valence_top_at": "zone-boundary point k = (1, 0, 0)", "distance_to_the_next_valence_band_eV": 0.0}, "structure": {"cell": {"a": 18.394, "b": 4.194, "c": 14.692, "beta": 94.44}, "sites": [["Cd", "4e", 0, 0.0557, 0.25], ["C", "8f", 0.1711, 0.1839, 0.1931], ["C", "8f", 0.1759, 0.0485, 0.559], ["C", "8f", 0.2169, 0.1331, 0.1227], ["N", "8f", 0.1066, 0.0433, 0.1739], ["N", "8f", 0.1108, 0.0958, 0.5922], ["H", "8f", 0.0677, 0.2232, 0.5643], ["H", "8f", 0.181, 0.3159, 0.2559], ["H", "8f", 0.1872, 0.1455, 0.4937], ["H", "8f", 0.2278, 0.2851, 0.8811], ["I", "8f", 0.0621, 0.4514, 0.8792]], "relaxed_in": "r²SCAN+rVV10", "starting_structure": "a measured one from the Crystallography Open Database"}, "ground_state": {"method": "r²SCAN+rVV10", "program": "dft", "energy_above_hull_meV_per_atom": 221, "magnetic_order": "none"}, "notes_on_the_results": {"notes": ["Electrons, whose edge lies at a point near k = (0, 0.5, 0): 0.76 mₑ along b, 14.7 at 24° from c and 55 at 12° from [101], with a harmonic mean of 2.13. Their density-of-states mass, with all bands and valleys, is 4.47 mₑ. At the edge's own wavevector, the next band lies 0.07 eV higher. Among the states within 0.1 eV of the edge, that vertical distance falls to zero.", "Holes, whose edge lies at the zone-boundary point k = (1, 0, 0): 0.32 mₑ along b, 9.13 along c and 1400 normal to the bc plane, with a harmonic mean of 0.94. Their density-of-states mass, with all bands and valleys, is 3.45 mₑ. At the edge's own wavevector, the next band lies 0.06 eV lower. Among the states within 0.1 eV of the edge, that vertical distance falls to zero."]}, "run_times": {"this_property": ["r²SCAN+rVV10 single point with band energies, 6 runs (42 atoms, 20 k-points): from 11 s (bands at 1 k-point) to 79 s (bands at 320 k-points) on 16 vCPUs (AMD EPYC), summing to 5.1 min.", "BoltzTraP2, band interpolation and Boltzmann transport (42 atoms, 6 bands, 408 irreducible k-points): 5 s on 4 vCPUs (Intel Xeon).", "Together these used 82 vCPU-minutes."]}}